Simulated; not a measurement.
{"material": "rutile TiO₂ with 1 Mg for Ti and 1 O vacancy in 16 formula units, in the lowest arrangement found, stress-free", "wanted": "its permittivity, soft modes and gap, as a capacitor's dielectric", "series": ["rutile TiO₂ with n times 1 Mg for Ti and 1 O vacancy, in the lowest arrangement found, stress-free: the share changes", "rutile TiO₂ with 1 M for Ti and 1 O vacancy in 16 formula units, in the lowest arrangement found, stress-free: M changes", "rutile TiO₂ with 1 Mg for Ti in 16 formula units, made neutral, in the lowest arrangement found, stress-free: what makes it neutral changes"], "method": "Plane-wave PAW DFT in VASP 6.6.1 (a patched build, r10), at 0 K and without spin, in a neutral periodic cell, Ti₁₅MgO₃₁. It has a cutoff of 600 eV, mostly the GW potentials, a correction for Pulay stress, and 8 k-points, moved a quarter of a step off Γ. The learned potential PET-MAD relaxed all 8 distinct arrangements of the added and missing atoms. It then searched for distortions from 178 shaken starts, and PBEsol relaxed its lowest 2 minima and went on from the lowest. The arrangements had two searches, of which the second and longer favoured symmetric ones, and replaced the first only if PBEsol put it 3 meV per formula unit lower. Each functional relaxed the atoms and the lattice itself, and went on downhill wherever a vibration at Γ was unstable, alone or with a strain, whose stiffness was taken from the learned potential. So only distortions with this cell's period were tried. Force constants are by central differences: along all 138 directions in PBEsol, and along the soft and polar ones (21 in r²SCAN+rVV10 and 23 in the LDA) in the others, with PBEsol's between the rest. Optical permittivities and Born charges are by perturbation theory, which VASP doesn't have for meta-GGAs. So each permittivity that is labelled r²SCAN+rVV10 has that functional's structure and forces, but PBEsol's optical part and Born charges on that structure. For fields of 1 MV/cm, the atoms are relaxed at fixed strain under the field's forces on their zero-field Born charges, with the symmetry that the field leaves. Gaps are on a finer mesh through Γ. A hybrid's is for the r²SCAN+rVV10 structure, as PBEsol's gap there plus the hybrid's change from it on a coarse mesh. The dielectric-dependent hybrid is PBE0 with its share of exact exchange set to 1 over PBEsol's mean optical permittivity there.", "definitions": "Permittivities are relative and at fixed strain, for one domain with classical ions at 0 K, and have no part from moving walls, hopping defects or carriers. a, b and c are the conventional axes of the ideal rutile structure, as this cell deforms them. Where it shears them, values along a, b and c are along the three perpendicular directions that lie nearest to them. A mean is a third of the trace. A numerical range is for every force constant being 0.1 eV/Å² stiffer or softer, and a permittivity is given as over a value where a direction that carries a dipole is too flat to resolve. The permittivity between two fields is the change in electric displacement over the change in field, each applied to the relaxed cell. An axis's soft mode is the lowest transverse vibration that gives at least a tenth of the ions' permittivity along it, or else the one that gives most. Where several give about a tenth, a slight change in the forces can change which that is. A negative frequency is an imaginary one. A polar distortion is one that allows a polarisation which the ions on their ideal sites wouldn't, and may be only a dopant's off-centring. Shifts are from the nearest ideal sites, less the anions' mean shift. Their polarisation has no part from the electrons, and includes that of the atoms that move around a dopant or vacancy, which isn't ferroelectricity. Space groups hold within 0.012 Å, and coordinations are Hoppe's effective ones. A cell's framework is the bonds of the cations on Ti's sites, up to 1.3 times each one's mean length. The cell counts as its phase while it keeps most of the ideal framework's bonds, gains few others, and keeps roughly its shape, so it may be tilted, distorted, or rebuilt around a dopant.", "known_errors": ["Against measurements, where the first method is judged by marks that were set beforehand. In these checks alone, a cell with any polar distortion counts as having a 1/ε of 0, since none of the measured crystals is ferroelectric.", "1/ε of rutile, anatase, SnO₂ and GeO₂ at room temperature, in r²SCAN+rVV10, PBEsol and the LDA: 7 values are off by a mean 27%, 31% and 21%, or with signs −23%, −31% and −19% (mark 20%). That misses.", "1/ε of rutile, titanates and BaZrO₃ under 50 K, in r²SCAN+rVV10, PBEsol and the LDA: 6 values are off by a mean 32%, 49% and 31%, or with signs −27%, −49% and −2.7% (mark 20%). That misses.", "1/ε between undoped oxides or their axes, in r²SCAN+rVV10, PBEsol and the LDA: 20 changes are off by 23%, 24% and 26% of their mean size (mark 50%); the sign is right in 20, 20 and 20 of 20 (mark 80%). That passes. Scored again afterwards, with each polar cell's own permittivity: 20 changes are off by 24%, 26% and 26% of their mean size; the sign is right in 20, 19 and 20 of 20.", "1/ε with doping or alloying, in rutile, perovskites and MgO, where Al in rutile has only a sign, in r²SCAN+rVV10, PBEsol and the LDA: 7 changes are off by 132%, 122% and 136% of their mean size (mark 50%); the sign is right in 8, 5 and 7 of 10 (mark 80%). That misses. Scored again afterwards, with each polar cell's own permittivity: 7 changes are off by 62%, 72% and 63% of their mean size; the sign is right in 8, 6 and 7 of 10.", "SrTiO₃'s permittivity between ±1 MV/cm at room temperature, from a fit that is probably extrapolated, and which of two directions in rutile a field lowers more, in r²SCAN+rVV10, PBEsol and the LDA: 1 value is off by 39%, 54% and 17%, or with signs 39%, 54% and 17% (mark 30%); the sign is right in 1, 1 and 1 of 1 (mark 100%). That misses.", "Undoped oxides' soft modes at room temperature, in r²SCAN+rVV10, PBEsol and the LDA: 11 values are off by a mean 17%, 27% and 15%, or with signs −14%, −27% and −9% (mark 15%). That misses.", "Undoped oxides' lattice constants at room temperature, in r²SCAN+rVV10, PBEsol and the LDA: 12 values are off by a mean 0.2%, 0.3% and 1.2%, or with signs −0.2%, −0.3% and −1.2% (mark 0.5%). That passes.", "Undoped oxides' optical permittivity, which for the first method is PBEsol's on its structure, in r²SCAN+rVV10, PBEsol and the LDA: 7 values are off by a mean 15%, 16% and 15%, or with signs 15%, 16% and 15% (mark 10%). That misses.", "Undoped oxides' gaps, mostly optical ones, in HSE06, the dielectric-dependent hybrid, r²SCAN+rVV10, PBEsol and the LDA: 18 values are off by a mean 8%, 6%, 29%, 42% and 40%, or with signs −2.6%, 3.0%, −29%, −42% and −40% (mark 10%); 11 changes are off by 38%, 20%, 38%, 48% and 43% of their mean size (mark 50%); the sign is right in 10, 11, 10, 9 and 10 of 11 (mark 80%). That passes.", "Undoped rutile TiO₂ is much too soft here. Its permittivity in r²SCAN+rVV10 is about 270 along a and 440 along c, against a measured 90 and 167 at room temperature, and 115 and 251 at 4 K (Samara and Peercy). So it probably turns polar too readily with strain or dopants. In PBEsol even the stress-free crystal distorts, by its vibration at (½, ½, ¼), which the real one doesn't.", "A ferroelectric cell's permittivity is that of one frozen domain. So a dopant or strain that makes it more polar can lower it here, and yet raise it at room temperature, by bringing the Curie point nearer. No such permittivity has a check against measurements.", "A finer k-mesh moved a soft mode's force constant by up to 0.1 eV/Å² in rutile, anatase and SrTiO₃, which is about 3% of a permittivity of 100, and 30% of one of 1,000. Equivalent axes can differ by as much. Four cases were repeated whole on finer meshes, which moved their gaps by under 1%.", "In the first 63 repeats in Quantum ESPRESSO, with other potentials, PBEsol's 1/ε differed by a median 3%. Soft crystals differed more: KTaO₃'s permittivity was about 330 here and 2,500 there, and BaO's 109 and 75.", "A doped cell is one arrangement, and not an average over them. So the arrangement, and the cell's shape, can decide the sign of a change, and of a trend with the share.", "The learned potential slightly favours polar forms. Of the first 135 cells that were searched again from another seed, two ended lower, by 1 and 4 meV per formula unit. "], "doubts": ["Some of these results are doubtful; see the notes after them."], "static_permittivity_along_a_b_c": {"r²SCAN+rVV10": [187, 187, 362], "PBEsol": [196, 196, 187], "LDA": [132, 132, 284]}, "mean_static_permittivity": {"r²SCAN+rVV10": 245, "PBEsol": 193, "LDA": 183}, "principal_static_permittivities": {"r²SCAN+rVV10": [122, 248, 365], "PBEsol": [134, 167, 277], "LDA": [105, 159, 285]}, "optical_permittivity_along_a_b_c": {"PBEsol on the r²SCAN+rVV10 structure": [6.63, 6.63, 7.93], "PBEsol": [6.55, 6.55, 7.79], "LDA": [6.68, 6.68, 7.97]}, "along b (the most polarisable axis in PBEsol)": {"static_permittivity's_numerical_range": {"r²SCAN+rVV10": [168, 214], "PBEsol": [175, 226], "LDA": [124, 142]}, "permittivity_between_fields_of_±1_MV_per_cm": {"r²SCAN+rVV10": 140, "PBEsol": 170, "LDA": 117}, "polarisation_gained_in_each_field_uC_per_cm2": {"r²SCAN+rVV10": [12.96, 11.74], "PBEsol": [15.92, 14.06], "LDA": [10.69, 9.92]}, "energy_stored_in_each_field_J_per_cm3": {"r²SCAN+rVV10": [5.69, 5.15], "PBEsol": [7.44, 6.36], "LDA": [5.06, 4.64]}}, "soft_mode_along_a_b_c_per_cm": {"r²SCAN+rVV10": [58, 58, 52], "PBEsol": [55, 55, 109], "LDA": [70, 70, 64]}, "its_share_of_the_ions'_permittivity": {"r²SCAN+rVV10": [0.36, 0.36, 0.48], "PBEsol": [0.45, 0.45, 0.47], "LDA": [0.31, 0.31, 0.52]}, "the_cell's_lowest_and_highest_optical_vibration_per_cm": {"PBEsol": [56, 852]}, "gap_eV": {"r²SCAN+rVV10": 2.35, "PBEsol": 2.03, "LDA": 1.96, "HSE06": 3.55, "dielectric-dependent hybrid": 3.28}, "dielectric-dependent_hybrid's_share_of_exact_exchange": 0.142, "space_group": {"r²SCAN+rVV10": "Cm, whose arrangement is itself polar", "PBEsol": "Cm, whose arrangement is itself polar", "LDA": "Cm, whose arrangement is itself polar"}, "a_b_c_A": {"r²SCAN+rVV10": [4.592, 4.592, 2.962], "PBEsol": [4.602, 4.602, 2.953], "LDA": [4.558, 4.558, 2.931]}, "angles_deg": {"r²SCAN+rVV10": [90.0, 90.0, 89.2], "PBEsol": [90.0, 90.0, 89.1], "LDA": [90.0, 90.0, 89.2]}, "volume_per_formula_unit_A3": {"r²SCAN+rVV10": 31.22, "PBEsol": 31.27, "LDA": 30.44}, "mean_polar_shift_of_Ti_along_a_b_c_A": {"r²SCAN+rVV10": [-0.02, -0.02, 0.044], "PBEsol": [-0.022, -0.022, 0.068], "LDA": [-0.02, -0.02, 0.04]}, "polarisation_of_the_ions'_shifts_by_formal_charges_uC_per_cm2": {"r²SCAN+rVV10": 8.8, "PBEsol": 13.3, "LDA": 8.3}, "what_explains_them_in_r²SCAN+rVV10": {"by_element": {"Ti": {"mean_bond_A": 1.943, "shortest_bond_A": 1.746, "coordination": 5.7, "largest_shift_A": 0.35, "mean_PBEsol_born_charge_along_a_b_c_e": [5.82, 5.82, 7.18]}, "Mg": {"mean_bond_A": 1.993, "shortest_bond_A": 1.954, "coordination": 5.0, "largest_shift_A": 0.26, "mean_PBEsol_born_charge_along_a_b_c_e": [2.45, 2.45, 2.34]}, "O": {"largest_shift_A": 0.24, "mean_PBEsol_born_charge_along_a_b_c_e": [-2.89, -2.89, -3.55]}}, "framework's_bonds": {"ideal": 93, "lost": 0, "new": 0}, "cations_on_the_sites_beside_each_anion_vacancy": ["Mg Ti Ti"], "valence_edge": {"over_the_mean_potential_at_the_oxygen_cores_eV": 122.72, "elements'_shares": {"O": 0.98}}, "conduction_edge": {"over_the_mean_potential_at_the_oxygen_cores_eV": 125.07, "elements'_shares": {"Ti": 0.95, "O": 0.05}}}, "changes": {"from": "rutile TiO₂, stress-free", "1000 over the mean static permittivity": {"r²SCAN+rVV10": 1.0, "PBEsol": 3.1, "LDA": 1.4, "methods_agree_on_the_sign": "yes"}, "the permittivity between fields of ±1 MV/cm along the most polarisable axis": {"r²SCAN+rVV10": -164.0, "PBEsol": -245.0, "LDA": -155.0, "methods_agree_on_the_sign": "yes"}, "the gap, in eV": {"r²SCAN+rVV10": 0.14, "PBEsol": 0.16, "LDA": 0.12, "HSE06": 0.15, "dielectric-dependent hybrid": 0.28, "methods_agree_on_the_sign": "yes"}}, "r²SCAN+rVV10_structure": {"cell_A": [[4.622, 4.622, 5.921], [4.626, 4.626, -5.927], [-4.557, 4.561, -5.924]], "fractional_positions": {"Ti": "0.1255 0.3665 0.0000; 0.0159 0.0118 0.0000; 0.1270 0.8743 0.4991; 0.0058 0.4910 0.5058; 0.3771 0.6196 0.5030; 0.2525 0.2439 0.5063; 0.6279 0.3734 0.5009; 0.5000 0.9968 0.4942; 0.8741 0.1226 0.4970; 0.2243 0.7286 0.0000; 0.6636 0.8788 0.0000; 0.4948 0.5044 0.0000; 0.8619 0.6042 0.0000; 0.7410 0.2399 0.0000; 0.7462 0.7502 0.4937", "Mg": "0.3847 0.1527 0.0000", "O": "0.0917 0.1014 0.4926; 0.2190 0.2766 0.6920; 0.4705 0.0231 0.7038; 0.0240 0.4724 0.3026; 0.0884 0.5940 0.0000; 0.2765 0.2206 0.3060; 0.1530 0.1556 0.0000; 0.3388 0.3753 0.0000; 0.6037 0.0910 0.0000; 0.0383 0.9746 0.8066; 0.2783 0.7376 0.8063; 0.1508 0.6529 0.5003; 0.3469 0.8464 0.5012; 0.5245 0.4720 0.8067; 0.2317 0.7811 0.1934; 0.4005 0.4030 0.4988; 0.5991 0.5940 0.5074; 0.7788 0.2207 0.8052; 0.4720 0.5439 0.1937; 0.6505 0.1531 0.4997; 0.8456 0.3476 0.4988; 0.7177 0.2787 0.1933; 0.9736 0.0259 0.1948; 0.7215 0.7749 0.6974; 0.9705 0.5266 0.6940; 0.5271 0.9686 0.3080; 0.7667 0.7269 0.2962; 0.6521 0.6586 0.0000; 0.8619 0.8435 0.0000; 0.8999 0.3961 0.0000; 0.9017 0.9018 0.5012"}}, "notes_on_the_results": {"doubts": ["In r²SCAN+rVV10 and PBEsol the cell is polar, so its permittivity may be a frozen ferroelectric's, and far from that at room temperature."]}, "run_times": ["a search with the learned potential PET-MAD, 4 runs (47 atoms): 259 to 392 s each on 16 vCPUs (AMD EPYC, Intel Xeon).", "a search with the learned potential PET-MAD, 4 runs (47 atoms): 221 to 356 s each on 32 vCPUs (AMD EPYC).", "PBEsol relaxation in VASP, 16 runs (47 atoms): 157 to 1,149 s each on 32 vCPUs (AMD EPYC, Intel Xeon).", "PBEsol forces on displaced atoms in VASP, 20 runs (47 atoms): 1,078 to 2,835 s each on 32 vCPUs (AMD EPYC, Intel Xeon).", "r²SCAN+rVV10 relaxation in VASP, 5 runs (47 atoms): 575 to 2,695 s each on 32 vCPUs (AMD EPYC, Intel Xeon).", "PBEsol permittivity and Born charges by perturbation theory in VASP, 3 runs (47 atoms): 1,924 to 3,494 s each on 32 vCPUs (AMD EPYC, Intel Xeon).", "r²SCAN+rVV10 forces on displaced atoms in VASP, 14 runs (47 atoms): 852 to 1,986 s each on 32 vCPUs (AMD EPYC, Intel Xeon).", "r²SCAN+rVV10 relaxation under constant forces in VASP, 5 runs (47 atoms): 1,613 to 5,807 s each on 32 vCPUs (AMD EPYC, Intel Xeon).", "r²SCAN+rVV10 levels on a fine mesh in VASP (47 atoms): 1,465 s on 32 vCPUs (AMD EPYC).", "PBEsol relaxation under constant forces in VASP, 4 runs (47 atoms): 385 to 1,325 s each on 32 vCPUs (AMD EPYC).", "PBEsol levels on a fine mesh in VASP, 5 runs (47 atoms): 490 to 1,151 s each on 32 vCPUs (AMD EPYC, Intel Xeon).", "LDA relaxation in VASP, 4 runs (47 atoms): 167 to 904 s each on 32 vCPUs (AMD EPYC, Intel Xeon).", "LDA forces on displaced atoms in VASP, 6 runs (47 atoms): 771 to 1,971 s each on 32 vCPUs (AMD EPYC, Intel Xeon).", "LDA permittivity and Born charges by perturbation theory in VASP (47 atoms): 2,329 s on 32 vCPUs (AMD EPYC).", "LDA relaxation under constant forces in VASP, 2 runs (47 atoms): 712 to 854 s each on 32 vCPUs (AMD EPYC).", "LDA levels on a fine mesh in VASP (47 atoms): 1,135 s on 32 vCPUs (Intel Xeon).", "HSE06 single point in VASP, 4 runs (47 atoms): 1,307 to 2,329 s each on 32 vCPUs (AMD EPYC).", "dielectric-dependent hybrid single point in VASP (47 atoms): 1,133 s on 32 vCPUs (Intel Xeon)."]}